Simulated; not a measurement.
{"formula": "Ba2Pd5Sb4", "space_group": "Fmmm", "property": "plasma frequency and Fermi velocity", "method": {"name": "r²SCAN+rVV10", "program": "The DFT code and BoltzTraP2 26.3.1", "known_error": "In our tests on 28 metals, its plasma frequencies missed the measured ones by 13% in the median and were mostly too high, most of all in the magnets Fe and FeSn, at 1.7 and 2.6 times the measured."}, "notes": ["BoltzTraP2 interpolated the bands from 965 irreducible k-points. The sums over the Fermi surface are at 300 K, without spin–orbit coupling. The plasma frequency is Drude's, unscreened. All electrons are taken to have one mean free path λ, which isn't calculated. Correlations that make electrons heavier are left out."], "values": {"plasma_frequency_eV": 2.97, "rms_fermi_velocity_1e5_m_per_s": 4.88, "resistivity_times_mean_free_path_1e-16_ohm_m2": 28.8, "lowest_plasma_frequency_eV": 2.88, "highest_plasma_frequency_eV": 3.11, "resistivity_times_mean_free_path_along_best_axis_1e-16_ohm_m2": 26.0, "resistivity_times_mean_free_path_along_worst_axis_1e-16_ohm_m2": 32.5}, "structure": {"cell": {"a": 6.226, "b": 11.186, "c": 15.428}, "sites": [["Ba", "8i", 0, 0, 0.3581], ["Pd", "4a", 0, 0, 0], ["Pd", "8e", 0.25, 0.25, 0], ["Pd", "8f", 0.25, 0.25, 0.25], ["Sb", "16m", 0, 0.1597, 0.1254]], "relaxed_in": "r²SCAN+rVV10", "starting_structure": "a calculated one from the Alexandria database"}, "ground_state": {"method": "r²SCAN+rVV10", "program": "dft", "energy_above_hull_meV_per_atom": 96, "magnetic_order": "none"}, "notes_on_the_results": {"notes": ["The plasma frequency is 3.11 eV along a, 2.91 along c and 2.88 along b, with a root mean square of 2.97. On their own k-mesh, these sums have 0.35 states per eV and atom at the Fermi level.", "The resistivity times λ is 26.0 × 10⁻¹⁶ Ω m² along a, 28.4 along b and 32.5 along c, with a harmonic mean of 28.8."]}, "run_times": {"this_property": ["r²SCAN+rVV10 single point with band energies, 7 runs (11 atoms, 160 k-points): from 14 s (bands at 70 k-points) to 47 s (bands at 965 k-points) on 16 vCPUs (AMD EPYC), summing to 3.2 min.", "BoltzTraP2, band interpolation and Boltzmann transport, 4 runs (11 atoms, 5 bands): from 2 s (70 irreducible k-points) to 6 s (965 irreducible k-points) on 4 vCPUs (AMD EPYC), summing to 15 s.", "Together these used 52 vCPU-minutes."]}}